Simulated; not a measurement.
{"formula": "AgAsS2", "space_group": "R-3", "property": "elastic stiffness", "method": {"name": "r²SCAN, from the stresses under strains of about 1% with the atoms relaxed, at 0 K", "program": "dft", "known_error": "In our tests of r²SCAN on semiconductors and insulators without moments, the bulk modulus was typically 6% from the measured one (167 crystals), and the shear modulus 4%, mostly too high (57)."}, "notes": ["The constants are the independent ones, in Voigt's notation, with x along a and y in the plane of a and b.", "The first three moduli are a polycrystal's, as Hill's means of Reuss's and Voigt's bounds, and they give the sound speeds and the Debye temperature. The hydrostatic bulk modulus is a single crystal's, in the limit of zero pressure. The minimum conductivity is Cahill's estimate of what vibrations alone would carry in the same solid fully disordered, at high temperature, and isn't the crystal's.", "An elastically stable crystal can still have unstable vibrations.", "The remaining notes are on the crystal's structure and ground state.", "r²SCAN puts Cu's and Ag's filled d levels too high, so such a compound's gap is typically 0.6 to 1.1 eV too narrow, and can close."], "values": {"bulk_modulus_GPa": 32.3, "shear_modulus_GPa": 13.6, "young_modulus_GPa": 35.8, "poisson_ratio": 0.32, "elastically_stable": true, "elastic_constants_GPa": {"C11": 68.8, "C12": 30.4, "C13": 26.5, "C33": 27.9, "C44": 14.2, "C14": 1.7, "C15": 0.5}, "density_g_per_cm3": 4.64, "hydrostatic_bulk_modulus_GPa": 27.8, "bulk_modulus_bounds_GPa": [27.8, 36.9], "shear_modulus_bounds_GPa": [12.2, 15.0], "universal_anisotropy_index": 1.5, "bulk_over_shear_modulus": 2.38, "young_moduli_along_x_y_z_GPa": [42.7, 42.7, 13.7], "linear_compressibilities_along_x_y_z_per_TPa": [1.03, 1.03, 33.9], "longitudinal_sound_speed_km_per_s": 3.3, "transverse_sound_speed_km_per_s": 1.71, "mean_sound_speed_km_per_s": 1.92, "debye_temperature_K": 203, "minimum_lattice_thermal_conductivity_W_per_m_K": 0.47}, "measured": ["Measured: density 4.77 g/cm³ (trechmannite, synthetic, X-ray density).", "Measured: density 4.7 g/cm³ (trechmannite)."], "structure": {"cell": {"a": 13.924, "c": 9.473}, "sites": [["Ag", "18f", -0.0013, 0.4144, 0.1805], ["As", "18f", 0.0443, 0.8801, 0.7995], ["S", "18f", 0.0244, 0.5839, 0.329], ["S", "18f", 0.0424, 0.8811, 0.3161]], "relaxed_in": "r²SCAN", "starting_structure": "a measured one from the Crystallography Open Database"}, "ground_state": {"method": "r²SCAN", "program": "dft", "energy_above_hull_meV_per_atom": 0, "magnetic_order": "none"}, "run_times": {"this_property": ["r²SCAN relaxation in a fixed cell for the elastic constants, 5 runs (24 atoms, 54 k-points): from 16 s (4 steps) to 91 s (5 steps) on 16 vCPUs (AMD EPYC), summing to 4.7 min."]}}